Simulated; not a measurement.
{"formula": "Ca4Mn2Al2O11", "space_group": "Fmmm", "property": "orbital make-up of the electronic states", "method": {"name": "r²SCAN+U (U = 1.7 eV on Mn), with Löwdin's projections of the states", "program": "our DFT code", "known_error": "In our tests on eleven compounds of Cr to Ni, VASP's U, which acts on other orbitals than our DFT code's, gave the d states 1 to 9 points more of the valence edge, in one made the lowest empty state another band's, and moved the d states' centre up by up to 0.4 eV and the anion's p down by up to 0.6 in the five where those were compared, while another choice of orbitals often changes a share by 10 to 60% of itself."}, "notes": ["Our DFT code projects the states on free atoms' orbitals, made orthogonal by Löwdin's method, and our own script averages over energy, so counts and shares are approximate.", "A shell's centre is the mean energy of the middle 80% of its filled states, over all its element's atoms, and its marks are the means around their 10% and 90% points. Its count includes its share of the bonds, so a formally empty shell has one too.", "What a shell has below the lowest energy that is counted, as in the 2s bands of N, O and F, is left out, so its count can be short.", "Energies are from the valence-band top, and states are counted down to −12 eV. A shell may have gaps between its marks, so its centre is a mean and needn't be a level. Weight in a distant band can pull a mark far out, and the centre too.", "The U lowers the filled states of the shell that it acts on and raises the empty ones, so these figures depend on its size.", "The shares of the highest filled and the lowest empty state are means over any states that are degenerate with them. Those within 0.3 eV can differ, since a flatter band nearby can outweigh that state.", "The rest of the states lies in shells that aren't named, such as most elements' outer s, or in no orbital, as between the atoms. Most metals' empty p shells aren't projected on, so their neighbours' counts and shares take in part of that weight.", "The empty d shell of Ca is projected on for the shares, and not for the counts.", "The d shell of Ca is wide enough to take in part of the neighbours' states, so its weight in the filled states can be too high.", "The remaining notes are on the crystal's structure and ground state.", "In our tests on oxides, the gap in r²SCAN with a U missed measured ones by 0.5 eV on average, and was about as often too wide as too narrow.", "r²SCAN+U can choose the wrong magnetic order, or give one to a crystal that really has none."], "caution": "The crystal's structure or ground state is in some doubt; see the notes after the results.", "values": {"filled_shells": {"Mn 3d": {"electrons_per_atom": 4.8, "centre_eV": -4.97, "lower_mark_eV": -6.5, "upper_mark_eV": -1.9}, "Al 3p": {"electrons_per_atom": 0.7, "centre_eV": -4.44, "lower_mark_eV": -5.8, "upper_mark_eV": -2.5}, "O 2p": {"electrons_per_atom": 5.2, "centre_eV": -3.27, "lower_mark_eV": -5.9, "upper_mark_eV": -1.3}}, "shares_within_0.3_eV_of_the_valence_band_top_percent": {"O 2p": 94, "Ca 3d": 5, "the rest": 1}, "shares_within_0.3_eV_of_the_conduction_band_bottom_percent": {"Mn 3d": 65, "O 2p": 26, "the rest": 9}, "shares_of_the_highest_filled_state_percent": {"O 2p": 95, "Ca 3d": 5, "the rest": 1}, "shares_of_the_lowest_empty_state_percent": {"Mn 3d": 69, "O 2p": 21, "the rest": 9}}, "structure": {"cell": {"a": 7.451, "b": 7.592, "c": 29.24}, "sites": [["Ca", "16m", 0, 0.2216, 0.0711], ["Ca", "16m", 0, 0.2484, 0.1933], ["Mn", "16n", 0.2424, 0, 0.3754], ["Al", "8d", 0.25, 0, 0.25], ["Al", "8g", 0.3243, 0, 0], ["O", "8f", 0.25, 0.25, 0.25], ["O", "8h", 0, 0.3353, 0], ["O", "8i", 0, 0, 0.1315], ["O", "8i", 0, 0, 0.2411], ["O", "8i", 0, 0, 0.3927], ["O", "16j", 0.25, 0.25, 0.1215], ["O", "16n", 0.2013, 0, 0.3157], ["O", "16n", 0.2115, 0, 0.0524]], "relaxed_in": "r²SCAN+U (U = 1.7 eV on Mn)", "starting_structure": "a calculated one from the Alexandria database"}, "ground_state": {"method": "r²SCAN+U", "program": "our DFT code", "energy_above_hull_meV_per_atom": 43, "magnetic_order": "antiferromagnetic"}, "notes_on_the_results": {"notes": ["The remaining notes are on the crystal's structure and ground state.", "The electrons with a U may settle in several states, and this is the lowest that a search found in this cell."]}, "run_times": {"this_property": ["Our DFT code, r²SCAN+U single point with density of states, 2 runs (76 atoms, 4×4×4 k-mesh, 8×8×8 k-mesh for the density of states, spin-polarised): 10 to 11 min each on 16 vCPUs (AMD EPYC).", "Of these, the runs added for the analysis of the shells (methods run: r²SCAN+U) used 2.9 vCPU-hours.", "Of these, the runs added for the analysis of the band edges (methods run: r²SCAN+U) used 2.7 vCPU-hours.", "A calculation may also rest on runs that weren't added for it."]}}